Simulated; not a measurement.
{"formula": "Ir2PdZn8", "space_group": "Immm", "property": "optical response and colour of a metal", "method": {"name": "r²SCAN", "program": "dft", "known_error": "In our tests on 21 metals, its reflectance near 633 nm missed the measured one by 4 percentage points in the median, but by 19 to 28 in copper, TiN and AuAl₂, and in an earlier test by 38 in VN."}, "notes": ["The spectrum is that of independent particles, without local fields or spin–orbit coupling. The free electrons' damping isn't calculated, but taken as 0.1 eV. The transitions between bands are smeared by 0.1 eV, and their lifetimes, which would smooth peaks and dips, are left out.", "A reflectance is a flat surface's at normal incidence, and the colour is that of its mirror reflection in daylight. They and ε are means over polarisations. The film is free-standing and has that mean ε, and the sunlight is AM1.5G. The sphere is far smaller than the wavelength, and a value for a range is a mean over photon energy.", "The lowest plasmon is taken as the first energy at which ε₁ rises through zero with an ε₂ under 2, or under 5 if that zero is sharp. The strongest peak of energy loss can lie far higher. Over 8 eV ε₁ often grazes zero, so the plasmon can be many eV wide, and another zero could have counted. Its energy hasn't been tested against measurement."], "values": {"unscreened_plasma_energy_of_free_electrons_eV": 5.06, "least_unscreened_plasma_energy_over_polarisations_eV": 3.47, "polarisation_of_plasmon_and_onset": "along a", "lowest_plasmon_eV": 14.42, "interband_onset_eV": null, "reflectance_percent": {"450 nm": 51, "550 nm": 58, "633 nm": 59, "650 nm": 59}, "permittivity_at_633_nm": {"ε1": -4.3, "ε2": 18}, "interband_ε2": {"0.5 eV": 77, "0.75 eV": 39, "1 eV": 34, "1.25 eV": 26, "1.5 eV": 25, "2 eV": 18, "3 eV": 10, "5 eV": 8.7}, "plasmonic_quality_−ε1/ε2_at_633_nm": 0.23, "colour_CIELAB": {"L*": 81, "a*": -2, "b*": 6, "C*": 6}, "sunlight_absorbed_by_an_opaque_piece_percent": 38, "daylight_through_a_10_nm_film_percent": 26, "width_of_hyperbolic_range_eV": 0.0, "absorption_of_a_small_sphere_in_water_um2_per_um3": {"400 to 700 nm": 18, "700 to 1350 nm": 5.0}, "mean_interband_ε2_from_800_to_2500_nm": 36}, "structure": {"cell": {"a": 4.143, "b": 6.894, "c": 11.04}, "sites": [["Ir", "4i", 0, 0, 0.2906], ["Pd", "2a", 0, 0, 0], ["Zn", "4h", 0, 0.1835, 0.5], ["Zn", "4j", 0.5, 0, 0.1443], ["Zn", "8l", 0, 0.2969, 0.1483]], "relaxed_in": "r²SCAN", "starting_structure": "a calculated one from the Alexandria database"}, "ground_state": {"method": "r²SCAN", "program": "dft", "energy_above_hull_meV_per_atom": 55, "magnetic_order": "none"}, "notes_on_the_results": {"notes": ["The free electrons' plasma energy is 5.06 eV (6.5 along a, 4.8 along b and 3.5 along c). The plasmon is given for light polarised along a, where the crystal conducts best. That polarisation's ε₁ first rises through zero at 3.69 eV, but with an ε₂ of 8.1 that is too damped to count as a plasmon. The lowest zero that is sharp, or has little loss, is the plasmon at 14.42 eV.", "For light polarised along a, the ε₂ of the transitions between bands is already over 1 at 0.3 eV, the lowest energy that is looked at, so no onset is given. A clear window, in which it stays under 1 just above the plasmon, is looked for only where the plasmon lies under 5 eV.", "At 633 nm, by axis, ε is −10 + 15i along a, −8.8 + 22i along b and 6.5 + 18i along c. Depending on the polarisation, it reflects 66% along a, 64% along b and 47% along c, a contrast of 19 points.", "The absorption of a small sphere of it in water has no strong, clear peak between 0.5 and 5 eV, but rises to 59 μm² per μm³ by 5 eV. The sphere's plasmon needs ε₁ near −3.5 and a small ε₂.", "From 1.42 eV to 3.85 eV, ε₁ is negative for one polarisation and positive for another, and that is the widest of several such stretches. But to count as hyperbolic it has to be larger in size than ε₂ in both, and no such range is 0.05 eV wide. Within that stretch it comes nearest at 1.92 eV, where ε is −11 + 15i along a, −9.5 + 23i along b and 6.2 + 17i along c."]}, "run_times": {"this_property": ["r²SCAN single point with independent-particle optics (11 atoms, 384 k-points, 96-point k-mesh for the optics, 141 bands, k·p interpolation between the k-points): 1.8 min on 4 vCPUs (AMD EPYC)."]}}